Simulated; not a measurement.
{"formula": "NpPd2Ge2", "space_group": "I4/mmm", "property": "Bader charges", "method": {"name": "r²SCAN, with Bader's analysis of the density", "program": "our DFT code", "known_error": "In our tests on over 100 crystals, our DFT code's and VASP's mean charges of an element differed by 0.01 e in the median, and by about 0.3 e at most, in perchlorates, where our DFT code's match a calculation with all the electrons."}, "notes": ["A Bader charge is not an oxidation state: in a salt it's usually smaller, and in an alloy it also counts how the atoms share the space.", "Our own script averages the atoms' charges, and gives any maximum of the density on a bond between two like atoms of a non-metal or metalloid to those atoms.", "Electrons between the atoms, as in an electride, count as an atom's unless the density has a maximum there.", "The values leave out spin–orbit coupling.", "The remaining notes are on the crystal's structure and ground state.", "A partly filled 5f shell has several states in r²SCAN, and a calculation can end in one that is up to 0.1 eV per atom above the lowest, with another gap and another ranking of the magnetic orders. In our tests, r²SCAN's volumes for metals with moments on uranium, plutonium or americium ran from 6% too small to 15% too large.", "The ground state's moments on neptunium are the spins alone, without the orbital moments that spin–orbit coupling brings. The real moments on neptunium, and their order, may be quite different, and in many such metals they vanish.", "DFT can miss strong correlation in the 5f bands of neptunium, so the real states at the Fermi level may be quite different.", "r²SCAN can give a metal moments that are too large, or that the real one lacks, and can choose the wrong order."], "caution": "The crystal's structure or ground state is in some doubt; see the notes after the results.", "values": {"mean_charges_e": {"Np": 1.57, "Pd": -0.58, "Ge": -0.21}, "mean_basin_volumes_Å3": {"Np": 21.8, "Pd": 18.6, "Ge": 17.4}}, "structure": {"cell": {"a": 4.288, "c": 10.184}, "sites": [["Np", "2a", 0, 0, 0], ["Pd", "4d", 0, 0.5, 0.25], ["Ge", "4e", 0, 0, 0.3797]], "relaxed_in": "r²SCAN", "starting_structure": "a calculated one from the Materials Project"}, "ground_state": {"method": "r²SCAN", "program": "our DFT code", "energy_above_hull_meV_per_atom": 0, "magnetic_order": "antiferromagnetic"}, "notes_on_the_results": {"notes": ["The remaining notes are on the crystal's structure and ground state.", "In its magnetic order, a distortion strains the crystal by up to 0.7% and shifts atoms by up to 0.01 Å, which is averaged out in the structure that is given."]}, "run_times": {"this_property": ["Our DFT code, r²SCAN single point with Bader charges (10 atoms, 480 k-points, spin-polarised): 7.1 min on 16 vCPUs (AMD EPYC)."]}}